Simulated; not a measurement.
{"series": "Ions by the loss of X from AsBrX2, in the gas", "what_changes": "the ligand X", "about": "These values are gathered from the members' own records, and the series may have further members that aren't given here. A pair of members is compared in the methods that have both. The methods disagree on it if two put it in opposite orders, each by more than any stated margin, and it's otherwise too close to tell if one is within that margin. Signs are counted likewise. A percentage is null where the mean size is within the margin. Agreement between methods doesn't show that they're right.", "quantities": [{"quantity": "the threshold at 0 K of dissociative attachment, with the electron on what is lost, in eV", "methods_and_checks": ["A threshold is the least energy that an electron has to bring for the parts at rest, with no barrier or resonance calculated, and a negative one means that the step gives out energy. Single points in PySCF, in a triple-zeta basis with diffuse functions (quadruple zeta for CCSD(T)), on ωB97X-D3(BJ) structures, with a shared spin–orbit shift and, unless the value is vertical, zero-point energy. A member may never have been made. Each ion has the lowest form that any start reached. Other isomers weren't searched for, and may lie lower. Thresholds of attachment aren't checked against measurements."], "members": [{"member": "e⁻ + AsH2Br → AsHBr + H⁻ (X = H)", "ωB97M-V": 2.15, "PBE0-D3(BJ)": 2.25, "r²SCAN-D4": 2.17, "B2GP-PLYP-D3(BJ)": 2.33, "CCSD(T)": 2.21}, {"member": "e⁻ + AsF2Br → AsFBr + F⁻ (X = F)", "ωB97M-V": 1.35, "PBE0-D3(BJ)": 1.33, "r²SCAN-D4": 1.39, "B2GP-PLYP-D3(BJ)": 1.29, "CCSD(T)": 1.39}, {"member": "e⁻ + AsCl2Br → AsClBr + Cl⁻ (X = Cl)", "ωB97M-V": -0.47, "PBE0-D3(BJ)": -0.39, "r²SCAN-D4": -0.43, "B2GP-PLYP-D3(BJ)": -0.43, "CCSD(T)": -0.44}], "agreement": {"margin": 0.05, "all methods": {"on_each_member's_sign": {"agree": 3, "disagree": 0}, "on_each_pair's_order": {"agree": 3, "disagree": 0}}, "PBE0-D3(BJ) against ωB97M-V": {"on_each_member's_sign": {"agree": 3, "disagree": 0}, "on_each_pair's_order": {"agree": 3, "disagree": 0}, "mean_difference": 0.0533, "mean_absolute_difference_as_percent_of_the_mean_size": 5.0, "mean_absolute_difference_in_changes_between_members_as_percent_of_their_mean_size": 4.6}, "r²SCAN-D4 against ωB97M-V": {"on_each_member's_sign": {"agree": 3, "disagree": 0}, "on_each_pair's_order": {"agree": 3, "disagree": 0}, "mean_difference": 0.0333, "mean_absolute_difference_as_percent_of_the_mean_size": 2.5, "mean_absolute_difference_in_changes_between_members_as_percent_of_their_mean_size": 0.8}, "B2GP-PLYP-D3(BJ) against ωB97M-V": {"on_each_member's_sign": {"agree": 3, "disagree": 0}, "on_each_pair's_order": {"agree": 3, "disagree": 0}, "mean_difference": 0.0533, "mean_absolute_difference_as_percent_of_the_mean_size": 7.1, "mean_absolute_difference_in_changes_between_members_as_percent_of_their_mean_size": 9.2}, "CCSD(T) against ωB97M-V": {"on_each_member's_sign": {"agree": 3, "disagree": 0}, "on_each_pair's_order": {"agree": 3, "disagree": 0}, "mean_difference": 0.0433, "mean_absolute_difference_as_percent_of_the_mean_size": 3.3, "mean_absolute_difference_in_changes_between_members_as_percent_of_their_mean_size": 1.1}}}, {"quantity": "the threshold at 0 K of dissociative ionisation, in eV", "methods_and_checks": ["A threshold is the least energy that an electron has to bring for the parts at rest, with no barrier or resonance calculated, and a negative one means that the step gives out energy. Single points in PySCF, in a triple-zeta basis with diffuse functions (quadruple zeta for CCSD(T)), on ωB97X-D3(BJ) structures, with a shared spin–orbit shift and, unless the value is vertical, zero-point energy. A member may never have been made. Each ion has the lowest form that any start reached. Other isomers weren't searched for, and may lie lower. The check that follows covers only the members that are marked as within it. On 16 measured thresholds of dissociative ionisation (of halomethanes, three hydrides and three carbonyls), ωB97M-V is off by a mean of 0.25 eV (2.1%), which passes the limit of 3% that was set beforehand, as do its trends."], "members": [{"member": "e⁻ + AsH2Br → AsHBr⁺ + H + 2 e⁻ (X = H)", "ωB97M-V": 11.65, "PBE0-D3(BJ)": 11.64, "r²SCAN-D4": 11.72, "B2GP-PLYP-D3(BJ)": 11.56, "CCSD(T)": 11.66}, {"member": "e⁻ + AsF2Br → AsFBr⁺ + F + 2 e⁻ (X = F)", "ωB97M-V": 13.34, "PBE0-D3(BJ)": 13.27, "r²SCAN-D4": 13.39, "B2GP-PLYP-D3(BJ)": 13.28, "CCSD(T)": 13.37}, {"member": "e⁻ + AsCl2Br → AsClBr⁺ + Cl + 2 e⁻ (X = Cl)", "ωB97M-V": 11.62, "PBE0-D3(BJ)": 11.66, "r²SCAN-D4": 11.67, "B2GP-PLYP-D3(BJ)": 11.55, "CCSD(T)": 11.57}], "agreement": {"margin": 0.05, "all methods": {"on_each_member's_sign": {"agree": 3, "disagree": 0}, "on_each_pair's_order": {"agree": 2, "disagree": 0, "too_close_to_tell": 1}}, "PBE0-D3(BJ) against ωB97M-V": {"on_each_member's_sign": {"agree": 3, "disagree": 0}, "on_each_pair's_order": {"agree": 2, "disagree": 0, "too_close_to_tell": 1}, "mean_difference": -0.0133, "mean_absolute_difference_as_percent_of_the_mean_size": 0.3, "mean_absolute_difference_in_changes_between_members_as_percent_of_their_mean_size": 6.4}, "r²SCAN-D4 against ωB97M-V": {"on_each_member's_sign": {"agree": 3, "disagree": 0}, "on_each_pair's_order": {"agree": 2, "disagree": 0, "too_close_to_tell": 1}, "mean_difference": 0.0567, "mean_absolute_difference_as_percent_of_the_mean_size": 0.5, "mean_absolute_difference_in_changes_between_members_as_percent_of_their_mean_size": 1.2}, "B2GP-PLYP-D3(BJ) against ωB97M-V": {"on_each_member's_sign": {"agree": 3, "disagree": 0}, "on_each_pair's_order": {"agree": 2, "disagree": 0, "too_close_to_tell": 1}, "mean_difference": -0.0733, "mean_absolute_difference_as_percent_of_the_mean_size": 0.6, "mean_absolute_difference_in_changes_between_members_as_percent_of_their_mean_size": 1.7}, "CCSD(T) against ωB97M-V": {"on_each_member's_sign": {"agree": 3, "disagree": 0}, "on_each_pair's_order": {"agree": 2, "disagree": 0, "too_close_to_tell": 1}, "mean_difference": -0.00333, "mean_absolute_difference_as_percent_of_the_mean_size": 0.2, "mean_absolute_difference_in_changes_between_members_as_percent_of_their_mean_size": 4.7}}}, {"quantity": "the threshold at 0 K of dissociative attachment, with the electron on what remains, in eV", "methods_and_checks": ["A threshold is the least energy that an electron has to bring for the parts at rest, with no barrier or resonance calculated, and a negative one means that the step gives out energy. Single points in PySCF, in a triple-zeta basis with diffuse functions (quadruple zeta for CCSD(T)), on ωB97X-D3(BJ) structures, with a shared spin–orbit shift and, unless the value is vertical, zero-point energy. A member may never have been made. Each ion has the lowest form that any start reached. Other isomers weren't searched for, and may lie lower. Thresholds of attachment aren't checked against measurements."], "members": [{"member": "e⁻ + AsH2Br → AsHBr⁻ + H (X = H)", "ωB97M-V": 1.31, "PBE0-D3(BJ)": 1.31, "r²SCAN-D4": 1.35, "B2GP-PLYP-D3(BJ)": 1.3, "CCSD(T)": 1.3}, {"member": "e⁻ + AsF2Br → AsFBr⁻ + F (X = F)", "note": "The methods disagree on the spin of AsFBr⁻: the triplet is lower in r²SCAN-D4, by up to 0.04 eV. The relaxed AsFBr⁻ is taken as the singlet in every method.", "ωB97M-V": 3.11, "PBE0-D3(BJ)": 3.09, "r²SCAN-D4": 3.27, "B2GP-PLYP-D3(BJ)": 3.15, "CCSD(T)": 3.14}, {"member": "e⁻ + AsCl2Br → AsClBr⁻ + Cl (X = Cl)", "note": "The methods disagree on the spin of AsClBr⁻: the triplet is lower in PBE0-D3(BJ) and r²SCAN-D4, by up to 0.08 eV. The relaxed AsClBr⁻ is taken as the singlet in every method.", "ωB97M-V": 1.28, "PBE0-D3(BJ)": 1.4, "r²SCAN-D4": 1.46, "B2GP-PLYP-D3(BJ)": 1.3, "CCSD(T)": 1.21}], "agreement": {"margin": 0.05, "all methods": {"on_each_member's_sign": {"agree": 3, "disagree": 0}, "on_each_pair's_order": {"agree": 2, "disagree": 1}}, "PBE0-D3(BJ) against ωB97M-V": {"on_each_member's_sign": {"agree": 3, "disagree": 0}, "on_each_pair's_order": {"agree": 2, "disagree": 0, "too_close_to_tell": 1}, "mean_difference": 0.0333, "mean_absolute_difference_as_percent_of_the_mean_size": 2.5, "mean_absolute_difference_in_changes_between_members_as_percent_of_their_mean_size": 7.7}, "r²SCAN-D4 against ωB97M-V": {"on_each_member's_sign": {"agree": 3, "disagree": 0}, "on_each_pair's_order": {"agree": 2, "disagree": 0, "too_close_to_tell": 1}, "mean_difference": 0.127, "mean_absolute_difference_as_percent_of_the_mean_size": 6.7, "mean_absolute_difference_in_changes_between_members_as_percent_of_their_mean_size": 7.7}, "B2GP-PLYP-D3(BJ) against ωB97M-V": {"on_each_member's_sign": {"agree": 3, "disagree": 0}, "on_each_pair's_order": {"agree": 2, "disagree": 0, "too_close_to_tell": 1}, "mean_difference": 0.0167, "mean_absolute_difference_as_percent_of_the_mean_size": 1.2, "mean_absolute_difference_in_changes_between_members_as_percent_of_their_mean_size": 2.7}, "CCSD(T) against ωB97M-V": {"on_each_member's_sign": {"agree": 3, "disagree": 0}, "on_each_pair's_order": {"agree": 2, "disagree": 0, "too_close_to_tell": 1}, "mean_difference": -0.0167, "mean_absolute_difference_as_percent_of_the_mean_size": 1.9, "mean_absolute_difference_in_changes_between_members_as_percent_of_their_mean_size": 5.5}}}]}